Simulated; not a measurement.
{"formula": "RuPtGaAl", "space_group": "Pmmm", "property": "plasma frequency and Fermi velocity", "method": {"name": "r²SCAN", "program": "The DFT code and BoltzTraP2 26.3.1", "known_error": "In our tests on 28 metals, its plasma frequencies missed the measured ones by 13% in the median and were mostly too high, most of all in the magnets Fe and FeSn, at 1.7 and 2.6 times the measured."}, "notes": ["BoltzTraP2 interpolated the bands from 1496 irreducible k-points. The sums over the Fermi surface are at 300 K, without spin–orbit coupling. The plasma frequency is Drude's, unscreened. All electrons are taken to have one mean free path λ, which isn't calculated. Correlations that make electrons heavier are left out."], "structure": {"cell": {"a": 3.15, "b": 4.16, "c": 4.207}, "sites": [["Ru", "1a", 0, 0, 0], ["Pt", "1g", 0, 0.5, 0.5], ["Ga", "1f", 0.5, 0.5, 0], ["Al", "1d", 0.5, 0, 0.5]], "relaxed_in": "r²SCAN", "starting_structure": "a calculated one from the Alexandria database"}, "values": {"plasma_frequency_eV": 4.67, "rms_fermi_velocity_1e5_m_per_s": 8.09, "resistivity_times_mean_free_path_1e-16_ohm_m2": 19.6, "lowest_plasma_frequency_eV": 4.36, "highest_plasma_frequency_eV": 5.03, "resistivity_times_mean_free_path_along_best_axis_1e-16_ohm_m2": 17.8, "resistivity_times_mean_free_path_along_worst_axis_1e-16_ohm_m2": 21.4}, "ground_state": {"method": "r²SCAN", "program": "dft", "energy_above_hull_meV_per_atom": 17, "magnetic_order": "none"}, "notes_on_the_results": {"notes": ["The plasma frequency is 5.03 eV along a, 4.59 along c and 4.36 along b, with a root mean square of 4.67. On their own k-mesh, these sums have 0.18 states per eV and atom at the Fermi level.", "The resistivity times λ is 17.8 × 10⁻¹⁶ Ω m² along a, 20.1 along c and 21.4 along b, with a harmonic mean of 19.6."]}, "run_times": {"this_property": ["r²SCAN single point with band energies, 4 runs (4 atoms, 784 k-points): from 8 s (bands at 225 k-points) to 13 s (bands at 320 k-points) on 4 vCPUs (AMD EPYC), summing to 46 s.", "r²SCAN single point with band energies (4 atoms, 784 k-points, bands at 1,496 k-points): 8 s on 16 vCPUs (AMD EPYC).", "BoltzTraP2, band interpolation and Boltzmann transport, 3 runs (4 atoms, 4 bands): from 7 s (225 irreducible k-points) to 16 s (1,496 irreducible k-points) on 4 vCPUs (AMD EPYC), summing to 31 s.", "Together these used 7.3 vCPU-minutes."]}}